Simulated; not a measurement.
{"material": "Zr₂Si on AlN(10-10)", "family": "contacts to nitride semiconductors", "design": {"semiconductor": "AlN", "face": "(10-10)", "contact": "Zr2Si"}, "name": "Zr₂Si on AlN(10-10)", "semiconductor": "AlN", "semiconductor_face": "(10-10)", "contact": "Zr2Si", "contact_structure": "relaxed from COD 2310931", "contact_space_group": "I4/mcm", "spin": "none, so any magnetic order is left out", "terminating_element": null, "segregated_element": null, "method": "Periodic cells of alternating semiconductor and contact, each with two interfaces and its own orientation of the contact, which takes the strain. The learned potential PET-MAD chose each cell's endings and arrangement. Our DFT code then relaxed all but the semiconductor's middle in r²SCAN (PAW, 480 eV). A barrier joins r²SCAN's Fermi level to the bulk's HSE06 band edges through the electrostatic potential in that middle, with spin–orbit coupling in the valence edge. It and the interface energy are means of the cell's two interfaces. The interface energy is against the bulk semiconductor and the strained contact, whose strain energy is the learned potential's, at the chemical potentials given, which are in the middle of any range that is left free, and against the pure element for any added atoms. That with no reservoir has each cell at the potentials that favour it least, of those that the two crystals allow. A relaxation has settled once its forces are under 0.12 eV/Å and the next step promises under 0.03 eV, or once they are under 0.35 eV/Å and two steps have gained under 0.03 eV.", "check_against_measurements": {"summary": "This method failed its comparison with measurements on such contacts. Against published electron barriers of 13 contacts on GaN and AlN, it was 1.16 eV off (root mean square), though studies of n-type and p-type layers differ by more than that among themselves. Within one study, the difference between two contacts was 1.00 eV off, which is worse than the 0.42 eV of predicting none. AlGaN₂, BN, most compounds and interface energies are unchecked. That comparison came before the search was made to favour stoichiometric faces, and a rerun of most of its cases was still worse than predicting none. The calculated gaps of GaN and AlN are 3.15 and 5.61 eV, against a measured 3.43 (Liu et al., MRS Proceedings) and 6.02 (Physical Review B 82, 075208, 2010). So these values are this method's, and aren't known to be a real contact's.", "properties": {}}, "notes": ["with one cell, the barrier is that of the arrangement found, and another search could give a different one", "every interface is clean and at 0 K; the search lets the outer 3 to 4 Å of each crystal mix, which for a reactive metal can take up most or all of the contact, as that may be only 11 Å thick", "the search is short and can miss the lowest arrangement, and the barriers have no image lowering or band bending", "the k-mesh is shifted to leave out the zone's centre, so states at a band's very edge aren't sampled; a negative barrier means that the Fermi level lies in the band, and its size is rough", "VASP supplied the band edges' small steps from the k-mesh to the true extrema, and the spin–orbit shift", "in choosing the cells, any more or less N than a stoichiometric face has was priced at whichever end of the semiconductor's range of chemical potentials favours it least"], "electron_barrier_eV": 2.4, "hole_barrier_eV": 3.2, "hse06_band_gap_eV": 5.61, "interface_energy_J_per_m2": 2.09, "interface_energy_with_no_reservoir_J_per_m2": 2.1, "values_are": "means over the cells", "cells_without_a_result": 0, "barrier_standard_error_eV": 0.27, "barrier_standard_error_is": "from the 0.27 eV by which such a contact's cells usually scatter", "chemical_potentials_against_the_elements_eV": {"Al": -1.63, "N": -1.63, "Zr": -0.63, "Si": -1.25}, "cells": [{"contact_face": "(110)", "contact_strains_percent": [-0.6, -6.1], "area_angstrom2": 46.3, "formula": "Al54N54Si14Zr28", "electron_barrier_eV": 2.4, "hole_barrier_eV": 3.2, "interface_energy_J_per_m2": 2.09, "k_mesh": [6, 4, 1], "largest_force_eV_per_angstrom": 0.069, "relaxation_settled": true, "thickest_mixed_layer_angstrom": 0.0, "contact_atoms": 42, "contact_atoms_over_3.6_angstrom_from_the_semiconductors": 32, "structure_from_the_learned_potential": {"lattice_angstrom": [[0.0, 4.974, 0.0], [-9.318, 0.0, 0.0], [1.548, 0.011, 41.551]], "species": ["Si", "Si", "Si", "Si", "Zr", "Zr", "Zr", "Zr", "Zr", "Zr", "Si", "Al", "Al", "N", "N", "Al", "N", "N", "N", "N", "Al", "Al", "Al", "N", "Al", "Al", "Al", "N", "N", "N", "N", "N", "Al", "Al", "Al", "Al", "N", "Al", "N", "Al", "N", "Al", "N", "Al", "N", "Al", "N", "Al", "N", "Al", "N", "Al", "N", "Al", "N", "Al", "N", "Al", "N", "Al", "N", "Al", "N", "Al", "N", "Al", "N", "Al", "N", "Al", "N", "Al", "N", "Al", "N", "Al", "N", "Al", "N", "Al", "N", "Al", "N", "Al", "N", "Al", "N", "Al", "N", "Al", "N", "Al", "N", "Al", "N", "Al", "Al", "Al", "N", "N", "N", "N", "N", "Al", "Al", "Al", "N", "Al", "Al", "Al", "N", "N", "N", "N", "Al", "N", "N", "Al", "Al", "Si", "Zr", "Zr", "Zr", "Zr", "Zr", "Zr", "Si", "Si", "Si", "Si", "Zr", "Zr", "Zr", "Zr", "Zr", "Zr", "Zr", "Zr", "Si", "Si", "Si", "Si", "Zr", "Zr", "Zr", "Zr", "Zr", "Zr", "Zr", "Zr"], "cartesian_positions_angstrom": [[-5.496, 1.692, -15.952], [-0.718, 1.692, -15.953], [-5.495, 4.188, -15.948], [-0.72, 4.187, -15.95], [-3.107, 2.952, -15.295], [-7.767, 0.436, -14.747], [-4.467, 0.475, -13.768], [-1.751, 0.472, -13.772], [-0.073, 2.942, -13.411], [-6.143, 2.944, -13.408], [-3.107, 2.895, -12.753], [-9.288, 5.0, -11.256], [-6.244, 5.001, -11.255], [-9.308, 3.101, -11.24], [-6.224, 3.102, -11.239], [-3.107, 5.011, -11.131], [-3.106, 3.115, -11.004], [-1.516, 0.614, -10.335], [-7.766, 0.614, -10.336], [-4.698, 0.615, -10.334], [-7.766, 2.505, -10.34], [-1.497, 2.5, -10.278], [-4.716, 2.5, -10.278], [-7.766, 3.083, -8.547], [-7.766, 4.979, -8.515], [-1.538, 4.976, -8.5], [-4.676, 4.976, -8.5], [-1.537, 3.084, -8.508], [-4.677, 3.084, -8.508], [-3.107, 0.596, -7.647], [-6.221, 0.6, -7.627], [-9.311, 0.6, -7.627], [-3.107, 2.498, -7.618], [-9.306, 2.497, -7.61], [-6.226, 2.497, -7.61], [-6.214, 0.012, -5.818], [-6.215, 3.089, -5.833], [-3.106, 0.014, -5.824], [-3.106, 3.088, -5.838], [0.002, 0.012, -5.818], [0.003, 3.089, -5.833], [-7.765, 2.501, -4.931], [-7.765, 0.602, -4.931], [-4.659, 2.501, -4.931], [-4.659, 0.602, -4.931], [-1.553, 2.501, -4.931], [-1.553, 0.602, -4.931], [-4.659, 0.014, -3.138], [-4.659, 3.089, -3.138], [-1.553, 0.014, -3.138], [-1.553, 3.089, -3.138], [-7.765, 0.014, -3.138], [-7.765, 3.089, -3.138], [-6.212, 2.501, -2.242], [-6.212, 0.602, -2.242], [-3.106, 2.501, -2.242], [-3.106, 0.602, -2.242], [0.0, 2.501, -2.242], [0.0, 0.602, -2.242], [-3.106, 0.014, -0.448], [-3.106, 3.089, -0.448], [0.0, 0.014, -0.448], [0.0, 3.089, -0.448], [-6.212, 0.014, -0.448], [-6.212, 3.089, -0.448], [-4.659, 2.501, 0.448], [-4.659, 0.602, 0.448], [-1.553, 2.501, 0.448], [-1.553, 0.602, 0.448], [-7.765, 2.501, 0.448], [-7.765, 0.602, 0.448], [-1.553, 0.014, 2.242], [-1.553, 3.089, 2.242], [-7.765, 0.014, 2.242], [-7.765, 3.089, 2.242], [-4.659, 0.014, 2.242], [-4.659, 3.089, 2.242], [-3.106, 2.501, 3.138], [-3.106, 0.602, 3.138], [0.0, 2.501, 3.138], [0.0, 0.602, 3.138], [-6.212, 2.501, 3.138], [-6.212, 0.602, 3.138], [0.0, 0.014, 4.931], [0.0, 3.089, 4.931], [-6.212, 0.014, 4.931], [-6.212, 3.089, 4.931], [-3.106, 0.014, 4.931], [-3.106, 3.089, 4.931], [-1.552, 2.501, 5.824], [-1.553, 0.602, 5.838], [-7.763, 2.5, 5.818], [-7.762, 0.603, 5.834], [-4.661, 2.5, 5.818], [-4.662, 0.603, 5.833], [-4.671, 4.985, 7.609], [-7.752, 4.985, 7.61], [-1.552, 4.986, 7.618], [-4.666, 3.088, 7.626], [-7.756, 3.088, 7.627], [-1.551, 3.084, 7.646], [-3.122, 0.599, 8.507], [-9.3, 0.598, 8.509], [-3.121, 2.49, 8.498], [-9.3, 2.49, 8.501], [-6.211, 2.494, 8.514], [-6.212, 0.598, 8.547], [-3.16, 4.988, 10.276], [-9.26, 4.988, 10.279], [-6.211, 4.994, 10.339], [-6.21, 3.102, 10.335], [-3.141, 3.103, 10.331], [-9.278, 3.102, 10.337], [-1.553, 0.631, 11.004], [-1.553, 2.526, 11.135], [-4.668, 0.618, 11.237], [-7.753, 0.617, 11.241], [-4.686, 2.518, 11.252], [-7.73, 2.517, 11.257], [-1.557, 0.403, 12.752], [-4.59, 0.459, 13.404], [-7.837, 0.457, 13.41], [-0.199, 2.964, 13.768], [-2.916, 2.96, 13.772], [-6.215, 2.928, 14.75], [-1.555, 0.47, 15.293], [-8.485, 1.705, 15.948], [-3.945, 1.704, 15.949], [-8.484, 4.183, 15.951], [-3.946, 4.184, 15.952], [-1.556, 2.948, 16.904], [-6.215, 0.457, 16.812], [-0.058, 0.462, 18.37], [-4.754, 2.947, 18.366], [-7.678, 2.946, 18.366], [-3.057, 0.462, 18.371], [-6.215, 0.464, 19.858], [-1.556, 2.951, 19.88], [-8.538, 1.706, 20.775], [-3.892, 4.192, 20.775], [-8.539, 4.192, 20.775], [-3.892, 1.706, 20.776], [-1.556, 0.463, 21.669], [-6.216, 2.95, 21.692], [-0.059, 2.952, 23.178], [-4.755, 0.465, 23.182], [-7.68, 0.464, 23.184], [-3.058, 2.952, 23.18], [-6.218, 2.953, 24.739], [-1.558, 0.47, 24.643]]}, "structure_relaxed_in_r2scan": {"lattice_angstrom": [[0.0, 4.974, 0.0], [-9.318, 0.0, 0.0], [1.552, 0.006, 41.597]], "species": ["Si", "Si", "Si", "Si", "Zr", "Zr", "Zr", "Zr", "Zr", "Zr", "Si", "Al", "Al", "N", "N", "Al", "N", "N", "N", "N", "Al", "Al", "Al", "N", "Al", "Al", "Al", "N", "N", "N", "N", "N", "Al", "Al", "Al", "Al", "N", "Al", "N", "Al", "N", "Al", "N", "Al", "N", "Al", "N", "Al", "N", "Al", "N", "Al", "N", "Al", "N", "Al", "N", "Al", "N", "Al", "N", "Al", "N", "Al", "N", "Al", "N", "Al", "N", "Al", "N", "Al", "N", "Al", "N", "Al", "N", "Al", "N", "Al", "N", "Al", "N", "Al", "N", "Al", "N", "Al", "N", "Al", "N", "Al", "N", "Al", "N", "Al", "Al", "Al", "N", "N", "N", "N", "N", "Al", "Al", "Al", "N", "Al", "Al", "Al", "N", "N", "N", "N", "Al", "N", "N", "Al", "Al", "Si", "Zr", "Zr", "Zr", "Zr", "Zr", "Zr", "Si", "Si", "Si", "Si", "Zr", "Zr", "Zr", "Zr", "Zr", "Zr", "Zr", "Zr", "Si", "Si", "Si", "Si", "Zr", "Zr", "Zr", "Zr", "Zr", "Zr", "Zr", "Zr"], "cartesian_positions_angstrom": [[-5.493, 1.691, -15.992], [-0.72, 1.691, -15.992], [-5.493, 4.176, -15.99], [-0.72, 4.176, -15.99], [-3.106, 2.945, -15.328], [-7.765, 0.436, -14.817], [-4.4, 0.453, -13.826], [-1.812, 0.453, -13.826], [-0.057, 2.935, -13.411], [-6.156, 2.934, -13.411], [-3.106, 2.893, -12.77], [-9.31, 5.018, -11.284], [-6.219, 5.018, -11.284], [-9.31, 3.107, -11.247], [-6.22, 3.108, -11.247], [-3.106, 5.039, -11.149], [-3.106, 3.126, -11.01], [-1.518, 0.623, -10.296], [-7.765, 0.617, -10.357], [-4.694, 0.623, -10.295], [-7.765, 2.509, -10.366], [-1.5, 2.506, -10.286], [-4.713, 2.506, -10.286], [-7.765, 3.087, -8.552], [-7.765, 4.988, -8.548], [-1.538, 4.985, -8.504], [-4.674, 4.985, -8.504], [-1.536, 3.092, -8.5], [-4.676, 3.092, -8.499], [-3.106, 0.601, -7.63], [-6.226, 0.604, -7.624], [-9.304, 0.604, -7.624], [-3.106, 2.503, -7.625], [-9.303, 2.502, -7.62], [-6.227, 2.502, -7.62], [-6.216, 0.014, -5.828], [-6.216, 3.089, -5.829], [-3.106, 0.014, -5.828], [-3.106, 3.089, -5.83], [0.004, 0.014, -5.828], [0.004, 3.089, -5.829], [-7.765, 2.501, -4.931], [-7.765, 0.602, -4.931], [-4.659, 2.501, -4.931], [-4.659, 0.602, -4.931], [-1.553, 2.501, -4.931], [-1.553, 0.602, -4.931], [-4.659, 0.014, -3.138], [-4.659, 3.089, -3.138], [-1.553, 0.014, -3.138], [-1.553, 3.089, -3.138], [-7.765, 0.014, -3.138], [-7.765, 3.089, -3.138], [-6.212, 2.501, -2.242], [-6.212, 0.602, -2.242], [-3.106, 2.501, -2.242], [-3.106, 0.602, -2.242], [0.0, 2.501, -2.242], [0.0, 0.602, -2.242], [-3.106, 0.014, -0.448], [-3.106, 3.089, -0.448], [0.0, 0.014, -0.448], [0.0, 3.089, -0.448], [-6.212, 0.014, -0.448], [-6.212, 3.089, -0.448], [-4.659, 2.501, 0.448], [-4.659, 0.602, 0.448], [-1.553, 2.501, 0.448], [-1.553, 0.602, 0.448], [-7.765, 2.501, 0.448], [-7.765, 0.602, 0.448], [-1.553, 0.014, 2.242], [-1.553, 3.089, 2.242], [-7.765, 0.014, 2.242], [-7.765, 3.089, 2.242], [-4.659, 0.014, 2.242], [-4.659, 3.089, 2.242], [-3.106, 2.501, 3.138], [-3.106, 0.602, 3.138], [0.0, 2.501, 3.138], [0.0, 0.602, 3.138], [-6.212, 2.501, 3.138], [-6.212, 0.602, 3.138], [0.0, 0.014, 4.931], [0.0, 3.089, 4.931], [-6.212, 0.014, 4.931], [-6.212, 3.089, 4.931], [-3.106, 0.014, 4.931], [-3.106, 3.089, 4.931], [-1.553, 2.501, 5.828], [-1.553, 0.603, 5.83], [-7.761, 2.501, 5.828], [-7.761, 0.603, 5.828], [-4.663, 2.501, 5.828], [-4.663, 0.603, 5.828], [-4.674, 4.989, 7.619], [-7.75, 4.989, 7.619], [-1.553, 4.991, 7.624], [-4.674, 3.091, 7.623], [-7.751, 3.091, 7.623], [-1.553, 3.089, 7.629], [-3.123, 0.607, 8.498], [-9.301, 0.607, 8.498], [-3.122, 2.499, 8.503], [-9.302, 2.499, 8.504], [-6.212, 2.502, 8.547], [-6.212, 0.601, 8.55], [-3.16, 4.994, 10.285], [-9.265, 4.994, 10.285], [-6.212, 4.997, 10.365], [-6.212, 3.105, 10.356], [-3.142, 3.112, 10.294], [-9.283, 3.112, 10.294], [-1.554, 0.642, 11.008], [-1.554, 2.555, 11.148], [-4.667, 0.622, 11.246], [-7.757, 0.622, 11.246], [-4.667, 2.533, 11.282], [-7.758, 2.533, 11.282], [-1.554, 0.41, 12.768], [-4.603, 0.452, 13.409], [-7.822, 0.452, 13.409], [-0.26, 2.944, 13.823], [-2.848, 2.944, 13.823], [-6.213, 2.927, 14.814], [-1.554, 0.462, 15.325], [-8.485, 1.693, 15.987], [-3.941, 1.693, 15.987], [-8.486, 4.182, 15.989], [-3.94, 4.182, 15.989], [-1.554, 2.939, 16.957], [-6.213, 0.45, 16.867], [-0.054, 0.452, 18.394], [-4.743, 2.937, 18.407], [-7.684, 2.937, 18.407], [-3.055, 0.452, 18.394], [-6.213, 0.452, 19.863], [-1.554, 2.939, 19.909], [-8.536, 1.695, 20.797], [-3.89, 4.182, 20.796], [-8.536, 4.182, 20.796], [-3.89, 1.695, 20.797], [-1.555, 0.453, 21.685], [-6.213, 2.939, 21.73], [-0.054, 2.939, 23.2], [-4.743, 0.451, 23.186], [-7.684, 0.451, 23.186], [-3.055, 2.939, 23.2], [-6.213, 2.938, 24.727], [-1.555, 0.453, 24.637]]}}], "run_times": ["structure search with the learned potential PET-MAD, 2 runs (90 to 150 atoms): 463 to 573 s each on 16 vCPUs (AMD EPYC, Intel Xeon).", "r²SCAN relaxation in our DFT code (150 atoms): 249 s on 16 vCPUs (Intel Xeon).", "r²SCAN single point in our DFT code (150 atoms): 752 s on 16 vCPUs (Intel Xeon)."]}